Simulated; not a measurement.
{"formula": "KInO", "space_group": "C2/m", "property": "core-level binding energy in X-ray photoemission", "of": {"line": "In 3d5/2"}, "method": {"name": "HSE06 without the valence electrons' spin–orbit coupling, with a core electron taken out of one atom in a supercell of 36 atoms, and the valence electrons relaxed (ΔSCF)", "program": "dft", "known_error": "In our tests without moments, this calculation in HSE06 put 15 measured lines of elements past Ti too low by 0.4 to 2.8 eV, so only differences between one element's crystals should be set against measurements."}, "notes": ["The hole leaves the supercell charged. The DFT code adds 0.41 eV for its periodic images, with the electrons' permittivity of 4.7 to 6.4 that it gives in r²SCAN.", "Counted from the valence band's top, an energy tells as much of that top as of the atom's charge, and a spectrum that is counted from the Fermi level would lie higher.", "The energies are the calculation's own, with no measured line to set their scale. In the supercell, the DFT code's search for a lower state of the electrons was off. Satellites, vibrations and surfaces are left out.", "The remaining notes are on the crystal's structure and ground state.", "The gap of an oxide of Zn, Cd, In or tetravalent Sn in r²SCAN+rVV10 is often half the real one."], "structure": {"cell": {"a": 12.972, "b": 3.45, "c": 6.205, "beta": 106.19}, "sites": [["K", "4i", 0.1205, 0, 0.3435], ["In", "4i", 0.3549, 0, 0.149], ["O", "4i", 0.2508, 0, 0.7993]], "relaxed_in": "r²SCAN+rVV10", "starting_structure": "a calculated one, made by putting other elements into a structure from the Materials Project or the Crystallography Open Database and relaxing it with the learned potential PET-OMat"}, "values": {"binding_energy_from_the_valence_band_top_eV": 441.77, "counted_from": "the valence band's top"}, "ground_state": {"method": "r²SCAN+rVV10", "program": "dft", "energy_above_hull_meV_per_atom": 44, "magnetic_order": "none"}, "notes_on_the_results": {"notes": ["The same calculation in plain r²SCAN gives 444.24 eV. Part of that difference is the core's own, and alike in all of the element's crystals."]}, "run_times": {"this_property": ["HSE06 single point (6 atoms, 72 k-points): 12 s on 16 vCPUs (Intel Xeon).", "r²SCAN DFPT permittivity and Born charges with their ground state (6 atoms, 240 k-points, further k-points of its own for the field's response): 23 s on 16 vCPUs (Intel Xeon).", "pydefect, image-charge correction: 1 s on 4 vCPUs (AMD EPYC).", "HSE06 ΔSCF core-level binding energy from a ground state and a spin-polarised core-hole run (36 atoms, 12 k-points): 10 min on 32 vCPUs (Intel Xeon).", "r²SCAN+rVV10 single point (6 atoms, 72 k-points): 6 s on 4 vCPUs (Intel Xeon).", "r²SCAN single point (6 atoms, 72 k-points): 6 s on 4 vCPUs (Intel Xeon).", "r²SCAN ΔSCF core-level binding energy from a ground state and a spin-polarised core-hole run (36 atoms, 12 k-points): 49 s on 16 vCPUs (Intel Xeon).", "Together these used 5.7 vCPU-hours."]}}